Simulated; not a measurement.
{"formula": "Rb3AuGe4", "space_group": "Pmmn", "property": "effective masses", "method": {"name": "r²SCAN without spin–orbit coupling or phonons, as the bare bands' conductivity masses, averaged over each edge's carriers at 300 K", "program": "The DFT code and BoltzTraP2 26.3.1", "known_error": "In our tests against HSE06 with spin–orbit coupling, r²SCAN's mean masses were 8% off for the electrons of 12 semiconductors and 13% off for the holes of nine, which were mostly too light."}, "notes": ["A carrier's mass is the harmonic mean over directions.", "The distance to the next band is the least at one k-point, among the states within 0.1 eV of the edge.", "Spin–orbit coupling on its heavy atoms can change the masses markedly.", "Coordinates of k are in the reciprocal axes of the conventional cell.", "The remaining notes are on the crystal's structure and ground state.", "In an intermetallic compound, boride, carbide or silicide of a transition metal, the gap in r²SCAN can be too wide as well as too narrow."], "values": {"electron_mass_mₑ": 0.58, "electron_masses_by_direction_mₑ": {"along c": 0.4, "along a": 0.65, "along b": 0.92}, "electron_density_of_states_mass_mₑ": 1.0, "effective_density_of_conduction_states_at_300_K_per_cm3": 2.6e+19, "conduction_bottom_at": "zone-boundary point k = (0.5, 0.5, 0)", "distance_to_the_next_conduction_band_eV": 0.0, "hole_mass_mₑ": 0.59, "hole_masses_by_direction_mₑ": {"along c": 0.21, "along a": 3.5, "along b": 48}, "hole_density_of_states_mass_mₑ": 3.4, "effective_density_of_valence_states_at_300_K_per_cm3": 1.5e+20, "valence_top_at": "Γ", "distance_to_the_next_valence_band_eV": 0.0}, "structure": {"origin_choice": 2, "cell": {"a": 6.943, "b": 12.505, "c": 6.136}, "sites": [["Rb", "2a", 0.25, 0.25, 0.0705], ["Rb", "4e", 0.25, 0.0149, 0.6661], ["Au", "2b", 0.25, 0.75, 0.8096], ["Ge", "4e", 0.25, 0.6404, 0.1724], ["Ge", "4f", 0.5543, 0.25, 0.5576]], "relaxed_in": "r²SCAN", "starting_structure": "a measured one from the Crystallography Open Database"}, "ground_state": {"method": "r²SCAN", "program": "dft", "energy_above_hull_meV_per_atom": 0, "magnetic_order": "none"}, "notes_on_the_results": {"notes": ["Two bands meet at the conduction bottom."]}, "run_times": {"this_property": ["r²SCAN single point with band energies, 6 runs (16 atoms, 18 k-points): from 11 s (bands at 28 k-points) to 47 s (bands at 320 k-points) on 16 vCPUs (AMD EPYC), summing to 3.3 min.", "r²SCAN single point with band energies (16 atoms, 18 k-points, bands at 1 k-point): 13 s on 4 vCPUs (AMD EPYC).", "BoltzTraP2, band interpolation and Boltzmann transport (16 atoms, 8 bands, 664 irreducible k-points): 12 s on 4 vCPUs (Intel Xeon).", "Together these used 54 vCPU-minutes."]}}